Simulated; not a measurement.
{"formula": "Ba3ReN4", "space_group": "Pmn2_1", "property": "magnetic ground state among collinear orders", "method": {"name": "r²SCAN", "program": "dft", "known_error": "On insulators without a U in our tests, it told rightly whether a magnet has a net moment or is an antiferromagnet in 124 of 135, missed measured ordered moments by 0.4 μB on average, and gave an order to 9 of 22 that really have none. Its competing phases and elements may have used any of our builds. Put on one zero, their energies agreed within 0.13 meV per atom in nine of ten, but about one magnetic run in fifty ended in another state."}, "notes": ["The moments are spins alone, and a site's is that within a sphere whose radius is about 0.4 of its atom's shortest bond.", "A label such as Ba1 counts that element's sites, in the structure's order.", "The values leave out spin–orbit coupling."], "caution": "Some of these results are doubtful; see the notes after them.", "structure": {"cell": {"a": 8.146, "b": 7.58, "c": 5.868}, "sites": [["Ba", "2a", 0, 0.1242, 0], ["Ba", "4b", 0.242, 0.345, 0.4877], ["Re", "2a", 0, 0.8302, 0.5357], ["N", "2a", 0, 0.069, 0.4792], ["N", "2a", 0, 0.8113, 0.8446], ["N", "4b", 0.1869, 0.7204, 0.4389]], "relaxed_in": "r²SCAN", "starting_structure": "a calculated one from the Alexandria database"}, "values": {"magnetic_order": "antiferromagnetic", "kind_of_order_is_decided_in_this_method": true, "net_moment_μB_per_formula_unit": 0.0, "site_moments_μB": {"Ba1": [0.03, -0.03], "N2": [0.01, -0.01]}, "list_of_orders": [{"order": "the ground state's order (spins opposed in all of the Ba1–Ba1 pairs at 5.37 Å and none at 5.88 Å)", "energy_meV_per_magnetic_atom": -12.8}, {"order": "spins opposed in none of the Ba1–Ba1 pairs at 5.37 Å, none at 5.88 Å and all of the Ba1–Re pairs at 5.99 Å", "energy_meV_per_magnetic_atom": -10.2}, {"order": "spins opposed in none of the Ba2–Ba2 pairs at 3.77 Å, none of the Ba1–Ba2 pairs at 3.96 Å, none at 4.12 Å, half of the Ba1–Ba1 pairs at 5.37 Å, none at 5.88 Å and none of the Ba2–Ba2 pairs at 5.88 Å", "energy_meV_per_magnetic_atom": -4.8}, {"order": "spins opposed in half of the Ba2–Ba2 pairs at 3.77 Å, half of the Ba1–Ba2 pairs at 3.96 Å, none at 4.12 Å, half of the Ba1–Ba1 pairs at 5.37 Å, all at 5.88 Å, all of the Ba2–Ba2 pairs at 5.88 Å and none of the Ba1–Re pairs at 5.99 Å", "energy_meV_per_magnetic_atom": -3.6}, {"order": "parallel spins", "energy_meV_per_magnetic_atom": 0}]}, "ground_state": {"method": "r²SCAN", "program": "dft", "energy_above_hull_meV_per_atom": 99}, "notes_on_the_results": {"notes": ["By their coarse meshes of k-points, the list's energies can be several meV off.", "The crystal lies 99 meV per atom above another structure of this formula, one built by analogy with a form of Ba₃WN₄, in space group Pbca.", "Spins are opposed in all of the Ba1–Ba1 pairs at 5.36 Å and in none at 5.87 Å. Each spin is spread over several atoms or lies between them. The spin density's absolute value adds up to 0.83 μB per formula unit, and the moments within atomic spheres, without their signs, to 0.04. The state that counts as parallel spins has a net moment of 1.00 μB per formula unit.", "This is the lowest state found from 24 collinear starts. The list's distances and energies, per magnetic atom, are from rougher runs with fewer k-points, on the structure relaxed from parallel spins. With the two compared states relaxed and with the full k-points, this state lies 12.7 meV per magnetic atom below parallel spins. Most of the moment lies outside the spheres of the atoms that count as magnetic, so these energies aren't couplings between those atoms' spins. The list leaves out the starts that lost their opposed spins, or that were compared only on other k-points, and some higher states. The atoms that count as magnetic here are 1/3 of the Ba."]}}